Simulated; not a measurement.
{"formula": "Cs3LiCo2Br8", "space_group": "P-3m1", "property": "relaxed structure and formation energy", "method": {"name": "r²SCAN+U+rVV10 (U = 2.3 eV on Co)", "program": "dft", "known_error": "On oxides and halides with a U in our tests, it missed measured formation enthalpies by 0.03 eV per atom and volumes by 2% on average. Its competing phases and elements may have used any of our builds. Put on one zero, their energies agreed within 0.13 meV per atom in nine of ten, but about one magnetic run in fifty ended in another state."}, "notes": ["A learned potential took the relaxation's first steps, and DFT finished it. No distortion of lower symmetry was looked for, except any that an order of spins or orbitals brings, so the crystal may be unstable against one.", "The hull is built from a list of measured and predicted phases of these elements, in the same method. Most of those were relaxed by a learned potential and then loosely by DFT, which in a few left the potential's cell as it was.", "The energies of the metals with a U, and of O₂, F₂ and Cl₂, each have a shift that is fitted to measured formation enthalpies.", "A label such as Cs1 counts that element's sites, in the structure's order.", "The formation energy is relative to bcc Cs, bcc Li, Co's fitted energy and solid Br₂.", "Our list of phases has no other structure of this formula, so none was compared.", "Its gap is called direct or indirect in the zone of the magnetic cell, which is twice as large as the crystal's primitive cell and folds its bands.", "In our tests on five chlorides and bromides, the gap in r²SCAN with a U was up to 1.5 eV too narrow.", "r²SCAN+U+rVV10 can choose the wrong magnetic order, or give one to a crystal that really has none."], "caution": "Some of these results are doubtful; see the notes after them.", "values": {"formation_energy_eV_per_atom": -1.432, "energy_above_hull_meV_per_atom": 30, "band_gap_eV": 3.09, "gap_is_direct": false, "least_direct_gap_eV": 3.13, "density_g_per_cm3": 4.03, "volume_Å3_per_atom": 34.22, "magnetic_order": "antiferromagnetic", "kind_of_order_is_decided_in_this_method": true, "net_moment_μB_per_formula_unit": 0.0, "dimensions_of_bonding": 3, "is_polar": false, "nearest_neighbours_Å": {"Co–Br": 2.36, "Li–Br": 2.74, "Cs–Br": 3.44}, "neighbours": {"Cs1": "12 Br (6 at 3.79 and 6 at 4.34 Å)", "Cs2": "10 Br (1 at 3.44, 3 at 3.76 and 6 at 3.79 Å)", "Li": "6 Br at 2.74 Å [LiBr₆ octahedron, angles 84 to 96°]", "Co": "4 Br (1 at 2.36 and 3 at 2.42 Å) [CoBr₄ tetrahedron, angles 106 to 113°]", "Br1": "1 Co at 2.36 Å and 4 Cs (1 at 3.44 and 3 at 4.34 Å)", "Br2": "1 Co at 2.42 Å, 1 Li at 2.74 Å and 4 Cs (1 at 3.76 and 3 at 3.79 Å)"}, "shortest_distances_of_other_pairs_Å": {"Cs–Co": 3.97}, "lowest_mixture_of_other_formulas": [{"formula": "Cs2CoBr4", "space_group": "Pnma", "share_of_atoms": 0.5, "formation_energy_eV_per_atom": -1.516, "structure_is_from": "the Materials Project"}, {"formula": "CsCoBr3", "space_group": "P6_3/mmc", "share_of_atoms": 0.357, "formation_energy_eV_per_atom": -1.277, "structure_is_by_analogy": true}, {"formula": "LiBr", "space_group": "Fm-3m", "share_of_atoms": 0.143, "formation_energy_eV_per_atom": -1.736, "structure_is_from": "the Materials Project"}], "energy_above_that_mixture_meV_per_atom": 30}, "structure": {"cell": {"a": 7.52, "c": 9.782}, "sites": [["Cs", "1a", 0, 0, 0], ["Cs", "2d", "1/3", "2/3", 0.3682], ["Li", "1b", 0, 0, 0.5], ["Co", "2d", "1/3", "2/3", 0.7745], ["Br", "2d", "1/3", "2/3", 1.0161], ["Br", "6i", 0.1623, 0.8377, 0.6779]], "relaxed_in": "r²SCAN+U+rVV10 (U = 2.3 eV on Co)", "before_relaxation": {"source": "a calculated one from the Alexandria database", "space_group": "P-3m1", "cell": {"a": 7.706, "c": 10.031}, "sites": [["Cs", "1a", 0, 0, 0], ["Cs", "2d", "1/3", "2/3", 0.3541], ["Li", "1b", 0, 0, 0.5], ["Co", "2d", "1/3", "2/3", 0.762], ["Br", "2d", "1/3", "2/3", 0.9965], ["Br", "6i", 0.1647, 0.8353, 0.6745]]}}, "notes_on_the_results": {"notes": ["Through its 6 Br, Li shares corners with 6 Co. Through its 4 Br, Co shares corners with 3 Li. That count leaves out Cs.", "Occupations of the d shells' natural orbitals, out of 1 for each spin, with U = 2.3 eV on Co: Co, majority 1.00 × 5 and minority 0.99 × 2, 0.12, 0.11 × 2.", "The electrons with a U may settle in several states, and this is the lowest that a search found in this cell."]}, "run_times": {"relaxation_and_ground_state": ["The learned potential PET-OMat, first guess at the structure, which DFT may not use (14 atoms): 7 s on 4 vCPUs (Intel Xeon).", "r²SCAN+U+rVV10 single point, 10 runs: from 17 s (14 atoms, 18 k-points, light settings) to 45 s (28 atoms, 9 k-points, spin-polarised, light settings) on 4 vCPUs (Intel Xeon), summing to 4.3 min.", "r²SCAN+U+rVV10 single point, 10 runs (spin-polarised): from 14 s (28 atoms, 8 k-points, light settings) to 2.2 min (28 atoms, 72 k-points) on 16 vCPUs (Intel Xeon), summing to 5.2 min.", "r²SCAN+U+rVV10 search for the lowest filling of the orbitals, 2 runs (spin-polarised, light settings): 70 s (28 atoms, 4 k-points) and 71 s (14 atoms, 9 k-points) on 4 vCPUs (Intel Xeon).", "r²SCAN+U+rVV10 relaxation (14 atoms, 18 k-points, spin-polarised, 6 steps): 10 s on 16 vCPUs (Intel Xeon).", "r²SCAN+U+rVV10 single point with band energies, 2 runs (28 atoms, 72 k-points, spin-polarised): 69 s (bands at 31 k-points) and 83 s (bands at 60 k-points) on 16 vCPUs (Intel Xeon).", "Together these used 2.6 vCPU-hours."]}}